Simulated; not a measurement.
{"formula": "LiPrO2", "space_group": "P2_1/c", "property": "point defect", "of": {"defect": "Nd on Pr's site"}, "method": {"name": "r²SCAN supercell at one k-point, searched from several starting structures in PBEsol, corrected for its size, and set against HSE06's band edges, with the 4f electrons of Nd held in the core, as many as Nd³⁺ has", "program": "VASP 6.6.1, with our DFT code for the band edges and the permittivity, and pydefect 0.10.1 for the correction", "known_error": "This sort of defect wasn't checked systematically, but donors' levels deeper than 0.1 eV were 0.4 eV from measured ones on average, and anion vacancies' 0.6 eV; any level at which the 4f shell of Nd gains or loses an electron is missing, and so is any charge that needs one; formation energies were 0.5 eV off for Schottky and Frenkel pairs, nearly all in halides, and a like calculation of neutral oxygen vacancies was 0.8 eV off."}, "notes": ["Charges from +2 to −2 were calculated, in a supercell of 64 atoms whose images lie 9.5 Å apart. There, at one mean-value k-point, away from Γ, VASP relaxed 17 defect structures with PBEsol, and then, with r²SCAN, the best at each charge that the defect held. A relaxation stops, often at its first step in the second functional, once it is predicted to gain under 4 meV more in the first or 8 meV in the second, and that gain is counted. One that runs out of steps may have up to 50 meV left. The size correction (after Kumagai and Oba) uses a static permittivity of 15.1 to 19.5 by axis.", "Aligned by the mean electrostatic potential, HSE06's valence-band top lies 0.74 eV below r²SCAN's, and its conduction-band bottom 0.22 eV above r²SCAN's, whose gap is 3.99 eV with the supercell's settings. The 4f electrons of Pr are held in the core, so any band edge, level or trapping that they would bring is left out. Unless it is said below, a deep level stays put while those edges move, so its depth changes by that edge's shift.", "The competing phases have Pr only as trivalent, so a real phase with another valence could raise the defect's least cost.", "O₂ is taken as no richer than at 1000 K and 1 bar, and all else is at 0 K.", "The remaining notes are on the crystal's structure and ground state.", "Pr is calculated as trivalent, with its 4f electrons held in the core, so their moment and levels are left out. Its PAW file is pslibrary's, regenerated with an added f projector that was set by agreement with VASP.", "Pr's filled 4f level can really lie above the anions' bands, and narrow the gap greatly.", "The gap in r²SCAN is usually too narrow, unless a real 4f level lies inside it."], "caution": "Some of these results are doubtful; see the notes after them.", "values": {"host_band_gap_eV": 4.96, "stable_charges": [0], "transition_levels": [], "formation_energy_with_fermi_level_at_valence_band_top_eV": {"0": 0.04, "-2": 10.64}, "formation_energy_with_fermi_level_in_mid_gap_eV": 0.04, "growth_for_these_energies": {"favours_the_defect": "most", "chemical_potentials_from_elements_at_0_K_eV": {"Nd": -7.4, "Pr": -7.22}, "in_equilibrium_with": ["solid LiNdO₂ from the Materials Project"]}}, "structure": {"cell": {"a": 5.813, "b": 6.146, "c": 5.827, "beta": 102.26}, "sites": [["Li", "4e", 0.1638, 0.1418, 0.1888], ["Pr", "4e", 0.2989, 0.57, 0.1984], ["O", "4e", 0.0733, 0.6305, 0.7961], ["O", "4e", 0.4084, 0.2386, 0.9838]], "relaxed_in": "r²SCAN", "starting_structure": "a calculated one from the Materials Project"}, "ground_state": {"method": "r²SCAN", "program": "our DFT code", "energy_above_hull_meV_per_atom": 0, "magnetic_order_without_4f_moments": "none"}, "notes_on_the_results": {"notes": ["No negative state was found to be stable in the gap (though the crossing (0/−2) lies only 0.34 eV inside the conduction band).", "At a charge of 0, it has 7 O at 2.38 to 2.53 Å and 1 Li at 2.73 Å, where Pr had 7 O at 2.40 to 2.54 Å and 1 Li at 2.74 Å. At a charge of +1 the defect has the localised hole. 56% of its orbital is on one O, with 21% on another O nearby. The first O's 2 bonds to Li, of 1.91 to 1.97 Å, lengthen by between 0.01 and 0.04 Å, its 2 bonds to Pr, of 2.40 to 2.46 Å, lengthen by between 0.11 and 0.21 Å, and its bond to Nd, of 2.48 Å, lengthens by 0.01 Å.", "At a charge of +2 it or the atoms near it can rearrange, but the best such structure that was found misses being stable by 0.05 eV where it comes nearest: it has 7 O at 2.35 to 2.48 Å and 1 Li at 2.73 Å, where Pr had 7 O at 2.40 to 2.54 Å and 1 Li at 2.74 Å, and lies 0.3 Å off the site, and 2 Li atoms have moved 0.7 to 0.9 Å off their sites, and two O have formed a bond of 1.53 Å.", "The following capture's numbers are only for information, and aren't settled, since the energy of one of its two charges isn't. At a charge of +1 the defect can capture an electron from the conduction-band bottom, which frees 4.63 eV. The atoms then move, by 2.2 amu^½ Å in mass-weighted distance, and give 0.92 eV to phonons, so the emission peaks at 3.71 eV. Of that relaxation, 0.37 eV is the correction for the cell's size, mostly for the ions' polarisation beyond it. The motion and its forces are only those within the cell. By the forces that set off that motion, the phonons' mean energy is 51 meV, and so the Huang–Rhys factor is 18. That makes the band 0.51 eV wide at half its height in the cold, and 0.59 eV at 300 K. The two states' parabolas cross 3.7 eV up, which is the classical barrier to capture without light. Any error in HSE06's gap passes into these energies.", "The 4f electrons of Nd are held in the core, so any band edge, level or trapping that they would bring is left out. A real Pr ion may take a hole itself, and turn tetravalent, so a state or level that has holes on other atoms may not be real.", "A hole traps itself beside it by 0.32 eV, and in the perfect crystal by 0.27 eV, so the defect hardly binds it, and the energy and levels at a charge of +1 aren't counted.", "These numbers aren't settled, and are only for information. With the Fermi level at the valence-band top, the formation energy came out at −0.23 eV at a charge of +2 and −0.28 eV at +1. A localised carrier's energy is from an orbital of the distorted cell without it, and moves with its band edge from r²SCAN to HSE06. Counted from the valence-band top, the runs put the level (+1/0) at 0.32 eV.", "At a charge of −2, where it isn't stable, the last carriers may be the band's own, which only so small a cell holds near the defect. An electron that might trap itself beside it wasn't sought. Only the nearest neighbours are listed, so longer bonds may be left out. HSE06 often makes so wide a gap too narrow, by a few tenths of an eV or, in the widest, by over 2 eV, so levels may lie further from one edge or both than is given, and one just inside the true gap may be missed. The edges' error also passes into the formation energies of charged states, and of those with a shallow or localised carrier.", "The remaining notes are on the crystal's structure and ground state.", "Learned potentials relaxed some other structures of this formula and put them higher, and DFT didn't calculate them, so one may still be lower."]}, "run_times": {"this_property": ["Our DFT code, r²SCAN single point (16 atoms, 48 k-points): 10 s on 4 vCPUs (AMD EPYC).", "Our DFT code, HSE06 single point with band energies (16 atoms, 30 k-points, bands at 3 k-points): 73 s on 16 vCPUs (AMD EPYC).", "Our DFT code, r²SCAN single point with band energies (16 atoms, 90 k-points, bands at 4 k-points): 12 s on 4 vCPUs (AMD EPYC).", "Our DFT code, r²SCAN DFPT Γ-point phonons, permittivity and Born charges with their ground state (16 atoms, 48 k-points, 4×4×4 k-mesh for the field's response in a reduced basis, 128-point k-mesh for the sum of the electric susceptibility): 4.5 min on 16 vCPUs (AMD EPYC).", "pydefect, finite-size charge corrections, 22 runs: 2 to 6 s each on 4 vCPUs, summing to 65 s.", "Its runs, timed or not, include those on the perfect crystal, and any on an element, but not those behind its hull of competing phases."]}}